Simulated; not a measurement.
{"formula": "Ag6SiO4(SeO4)", "space_group": "I4_1/amd", "property": "Seebeck coefficient against doping and temperature", "of": {"carriers": "electrons"}, "method": {"name": "Boltzmann equation at a constant relaxation time, on r²SCAN's bands with spin–orbit coupling", "program": "The DFT code and BoltzTraP2 26.3.1", "known_error": "In our tests on six undoped semimetals at 300 K, it had the wrong sign in four, and missed the measured coefficients by 9 to 177 μV/K. In later tests with the DFT code on ScAs and WSi₂, whose bands overlap by over 1 eV, it had the right signs, and missed their small coefficients by up to 7 μV/K. In our tests on 18 doped crystals with gaps under 1 eV in r²SCAN, it missed 76 measured coefficients by 24 μV/K in the median, and nine in ten by under 100. Our checks add no k-points between the lines that a note describes, so a value can occasionally be off by several times what they show, above all where many bands cross near an edge, as in a supercell."}, "notes": ["The undoped values hang on the gap, and the coefficient above all on the assumption that electrons and holes have the same relaxation time.", "Each mass is that of one parabolic band with as many electrons and the same conductivity or Seebeck coefficient. Those are of the electrons alone, and count the undoped crystal's own among them.", "The values without an axis are for grains of all orientations side by side.", "While one sign of carrier conducts, the coefficient depends on how the relaxation time changes with energy, and not on its length. The second set of values has scattering in proportion to the density of states, which in doped crystals missed measurements by more, nearly always falling short, and sometimes had the wrong sign.", "Doping only moves the Fermi level in the static crystal's bands, which is crude at 10²¹ per cm³. Phonon drag and polarons are left out, and whether the crystal can be so doped or so heated isn't calculated.", "The remaining notes are on the crystal's structure and ground state.", "r²SCAN puts Cu's and Ag's filled d levels too high, so such a compound's gap is typically 0.8 to 1.5 eV too narrow, and can close."], "caution": "Some of these results are doubtful; see the notes after them.", "structure": {"origin_choice": 2, "cell": {"a": 7.024, "c": 18.122}, "sites": [["Ag", "8e", 0, 0.25, 0.111], ["Ag", "16f", 0.2022, 0, 0], ["Si", "4a", 0, 0.75, 0.125], ["Se", "4b", 0, 0.25, 0.375], ["O", "16h", 0, 0.057, 0.4268], ["O", "16h", 0, 0.0577, 0.8231]], "relaxed_in": "r²SCAN", "starting_structure": "a guess, made by putting other elements into another crystal's structure, and relaxing or resizing it with learned potentials"}, "values": {"net_doping_per_cm3": [1e+18, 1e+19, 1e+20, 1e+21], "seebeck_coefficient_microvolt_per_K": {"300 K": [-52, -84, -82, -21], "600 K": [-61, -71, -114, -40], "900 K": [-81, -85, -112, -55]}, "seebeck_coefficient_with_scattering_by_density_of_states_microvolt_per_K": {"300 K": [-105, -106, -53, -7], "600 K": [-106, -106, -88, -11], "900 K": [-107, -107, -97, -17]}, "seebeck_coefficient_by_axis_microvolt_per_K": {"a": {"300 K": [-38, -74, -81, -19], "600 K": [-47, -58, -109, -36], "900 K": [-69, -73, -103, -51]}, "c": {"300 K": [-77, -104, -85, null], "600 K": [-86, -95, -123, null], "900 K": [-102, -106, -126, -61]}}, "conductivity_over_relaxation_time_1e18_per_ohm_m_s": {"300 K": [1.0, 1.1, 4.2, 33], "600 K": [2.8, 2.9, 4.8, 32], "900 K": [5.2, 5.2, 6.6, 31]}, "conductivity_over_relaxation_time_by_axis_1e18_per_ohm_m_s": {"a": {"300 K": [1.0, 1.1, 4.0, 29], "600 K": [2.8, 2.9, 4.5, 28], "900 K": [4.9, 5.0, 6.2, 27]}, "c": {"300 K": [1.0, 1.2, 4.7, null], "600 K": [3.0, 3.1, 5.4, null], "900 K": [5.6, 5.7, 7.4, 39]}}, "undoped_seebeck_coefficient_microvolt_per_K": {"300 K": -47, "600 K": -59, "900 K": -80}, "undoped_seebeck_coefficient_with_scattering_by_density_of_states_microvolt_per_K": {"300 K": -105, "600 K": -106, "900 K": -107}, "undoped_seebeck_coefficient_by_axis_microvolt_per_K": {"a": {"300 K": -34, "600 K": -46, "900 K": -68}, "c": {"300 K": -73, "600 K": -85, "900 K": -102}}, "undoped_conductivity_over_relaxation_time_1e18_per_ohm_m_s": {"300 K": 1.0, "600 K": 2.8, "900 K": 5.1}, "undoped_conductivity_over_relaxation_time_by_axis_1e18_per_ohm_m_s": {"a": {"300 K": 1.0, "600 K": 2.8, "900 K": 4.9}, "c": {"300 K": 1.0, "600 K": 3.0, "900 K": 5.6}}, "undoped_carriers_of_each_sign_per_cm3": {"300 K": 1.6e+19, "600 K": 4.9e+19, "900 K": 9.9e+19}, "fermi_level_above_the_conduction_band_bottom_eV": {"300 K": [0.02, 0.03, 0.12, 0.5], "600 K": [0.04, 0.05, 0.11, 0.49], "900 K": [0.07, 0.07, 0.12, 0.48]}, "conductivity_mass_in_electron_masses": {"300 K": [0.64, 0.64, 0.67, 0.86], "600 K": [0.68, 0.68, 0.7, 0.87], "900 K": [0.72, 0.72, 0.73, 0.91]}, "seebeck_mass_in_electron_masses": {"300 K": [0.62, 0.62, 0.63, 0.71], "600 K": [0.63, 0.64, 0.64, 0.67], "900 K": [0.65, 0.65, 0.65, 0.62]}, "highest_power_factor_over_relaxation_time_1e10_W_per_m_K2_s": {"300 K": 2.9, "600 K": 8.0, "900 K": 14}, "doping_at_that_power_factor_per_cm3": {"300 K": 8e+19, "600 K": 2e+20, "900 K": 4e+20}, "seebeck_coefficient_at_that_power_factor_microvolt_per_K": {"300 K": -92, "600 K": -92, "900 K": -97}, "with_a_coefficient_of_at_least_100_microvolt_per_K": {"highest_power_factor_over_relaxation_time_1e10_W_per_m_K2_s": {"300 K": 2.8, "600 K": 7.9, "900 K": 14}, "doping_at_that_power_factor_per_cm3": {"300 K": 6e+19, "600 K": 2e+20, "900 K": 4e+20}, "seebeck_coefficient_at_that_power_factor_microvolt_per_K": {"300 K": -101, "600 K": -101, "900 K": -101}}, "gap_of_these_bands_eV": 0.0}, "ground_state": {"method": "r²SCAN", "program": "dft", "energy_above_hull_meV_per_atom": 0, "magnetic_order": "none"}, "notes_on_the_results": {"notes": ["The undoped crystal's own electrons and holes change the coefficient by 10 μV/K or more up to 10¹⁹ per cm³ at 300 K, up to 10²⁰ at 600 K and up to 10²⁰ at 900 K, and the second set's often at heavier doping and lower temperature too. Those values hang on the gap, and on giving electrons and holes the same relaxation time. r²SCAN can close a real gap. HSE06 gives these bands a gap of 0.81 eV.", "The bands have next to no gap or overlap, against a gap or overlap of under 0.05 eV without spin–orbit coupling. A narrow gap or an overlap can change much with the method, and these results with it.", "Within 0.3 eV of their bottom, the conduction bands have minima at Γ (one valley).", "The sums count the calculated bands' states within 1.2 eV of the band edges, with BoltzTraP2's limit on the Fermi function's argument (fd._FD_XMAX) set to 60. For the second set, our script finds the mean squared velocity at each energy in bins of 0.005 meV, on up to eight randomly shifted k-meshes.", "BoltzTraP2 interpolated the bands from 177 k-points that symmetry leaves distinct, and misses further points near the edges by about 1 meV. The crystal's lattice planes lie up to 9.1 Å apart, so each k-point near a band edge was put on a line of 16 across the zone, at right angles to those planes. As a check, the sums were repeated with lines of half as many, and with a Fourier series that is smoother from one line to the next, and on a coarser mesh of the interpolated bands, each time with other random shifts. That changes the given tables of Seebeck coefficients and conductivities by 5% or less, with a coefficient's size taken as at least 86 μV/K and at most 500. Any that it changes by over 5%, or doesn't give, is null, as is an axis's coefficient wherever its conductivity is. So is any mass or power factor that rests on one, or itself changes by over 10%, or whose best doping isn't settled.", "If the real crystal has a gap, even HSE06 may leave it too narrow or closed, since the structure was relaxed without one, which can move the bonds that set it.", "The highest power factor is sought among the dopings of 10¹⁷ to 10²¹ per cm³ that give the coefficient the carriers' own sign, and leave the Fermi level within 0.5 eV of the gap. At 300, 600 and 900 K its coefficient is under 100 μV/K in size, so the carriers' own conduction of heat would leave a poor thermoelectric."]}, "run_times": {"this_property": ["r²SCAN+SOC single point with band energies, 3 runs (32 atoms, 147 k-points): from 55 s (bands at 3 k-points) to 2.2 min (bands at 43 k-points) on 16 vCPUs (Intel Xeon), summing to 4.2 min.", "r²SCAN+SOC single point with band energies, 2 runs (32 atoms, 147 k-points): 4.1 min (bands at 71 k-points) and 5.3 min (bands at 72 k-points) on 16 vCPUs (Intel Xeon).", "BoltzTraP2, band interpolation and Boltzmann transport, 4 runs (32 atoms, 8 bands): from 6 s (98 irreducible k-points) to 24 s (177 irreducible k-points) on 4 vCPUs (Intel Xeon), summing to 44 s.", "BoltzTraP2, band interpolation and search for valleys (32 atoms, 8 bands, 40 irreducible k-points): 2 s on 4 vCPUs (AMD EPYC).", "Together these used 3.7 vCPU-hours."]}}